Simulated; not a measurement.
{"formula": "Rb2Al2P2O", "space_group": "C2/m", "property": "relaxed structure and formation energy", "method": {"name": "r²SCAN", "program": "dft", "known_error": "On compounds other than oxides and halides in our tests, it missed measured formation enthalpies by 0.06 eV per atom and volumes by 1.6% on average. Its competing phases and elements may have used any of our builds. Put on one zero, their energies agreed within 0.13 meV per atom in nine of ten, but about one magnetic run in fifty ended in another state."}, "notes": ["A learned potential took the relaxation's first steps, and DFT finished it. No distortion of lower symmetry was looked for, except any that an order of spins or orbitals brings, so the crystal may be unstable against one.", "The hull is built from a list of measured and predicted phases of these elements, in the same method. Most of those were relaxed by a learned potential and then loosely by DFT, which in a few left the potential's cell as it was.", "The formation energy is relative to bcc Rb, fcc Al, black P (measured enthalpies usually start from red P or else from white P, which lies higher) and O₂ molecules.", "Our list of phases has no other structure of this formula, so none was compared.", "The gap in r²SCAN is typically 20 to 30% too narrow, by our tests."], "structure": {"cell": {"a": 11.508, "b": 3.919, "c": 8.082, "beta": 119.69}, "sites": [["Rb", "4i", 0.4348, 0, 0.6564], ["Al", "4i", 0.1678, 0, 0.0506], ["P", "4i", 0.2072, 0, 0.7822], ["O", "2a", 0, 0, 0]], "relaxed_in": "r²SCAN", "before_relaxation": {"source": "a guess, made by putting other elements into another crystal's structure, and relaxing or resizing it with learned potentials", "space_group": "C2/m", "cell": {"a": 11.522, "b": 3.927, "c": 8.095, "beta": 119.93}, "sites": [["Rb", "4i", 0.4351, 0, 0.6593], ["Al", "4i", 0.1682, 0, 0.0521], ["P", "4i", 0.2071, 0, 0.7833], ["O", "2a", 0, 0, 0]]}}, "values": {"formation_energy_eV_per_atom": -1.331, "energy_above_hull_meV_per_atom": 4, "cohesive_energy_eV_per_atom": 3.94, "band_gap_eV": 2.49, "gap_is_direct": false, "least_direct_gap_eV": 2.56, "density_g_per_cm3": 3.18, "volume_Å3_per_atom": 22.62, "magnetic_order": "none", "dimensions_of_bonding": 3, "is_polar": false, "nearest_neighbours_Å": {"Al–O": 1.76, "Al–P": 2.41, "Rb–O": 3.17}, "neighbours": {"Rb": "2 O at 3.17 Å, 5 P (1 at 3.25, 2 at 3.40 and 2 at 3.65 Å), 1 Rb at 3.52 Å and 2 Al at 3.57 Å [1 more P at 4.36 Å]", "Al": "1 O at 1.76 Å and 3 P (2 at 2.41 and 1 at 2.43 Å) [AlOP₃ tetrahedron, angles 100 to 117°]", "P": "3 Al (2 at 2.41 and 1 at 2.43 Å) and 5 Rb (1 at 3.25, 2 at 3.40 and 2 at 3.65 Å)", "O": "2 Al at 1.76 Å (180° apart) and 4 Rb at 3.17 Å"}, "shortest_distances_of_other_pairs_Å": {"Al–Al": 3.1}, "lowest_mixture_of_other_formulas": [{"formula": "Rb3Al2P3", "space_group": "P2_1/m", "share_of_atoms": 0.74, "formation_energy_eV_per_atom": -0.718, "structure_is_by_analogy": true}, {"formula": "RbAl11O17", "space_group": "P6_3/mmc", "share_of_atoms": 0.244, "formation_energy_eV_per_atom": -3.249, "structure_is_from": "the Materials Project"}, {"formula": "AlP", "space_group": "F-43m", "share_of_atoms": 0.017, "formation_energy_eV_per_atom": -0.746, "structure_is_from": "the Materials Project"}], "energy_above_that_mixture_meV_per_atom": 4}, "notes_on_the_results": {"notes": ["Through its 3 P and 1 O, Al shares edges with 2 Al, and corners with 3 Al (Al–O/P–Al 109 to 180°). That count leaves out Rb.", "The strongest bonds, judged by their lengths, form a three-dimensional network, which would be layers without the Rb–P bonds of 3.65 Å or more.", "The relaxed crystal is itself among the listed phases, one built by analogy with a form of K₂Al₂P₂O.", "No moments survive from a start with parallel spins.", "The band gap is indirect, from Γ to the zone-boundary point k = (1, 0, 0). The least direct gap lies at the zone-boundary point k = (1, 0, 0). Here k is in the reciprocal axes of the conventional cell."]}, "run_times": {"relaxation_and_ground_state": ["The learned potential PET-MAD, first guess at the structure, which DFT may not use (7 atoms): 15 s on 4 vCPUs (AMD EPYC).", "r²SCAN single point, 2 runs (7 atoms): 9 s (240 k-points) and 10 s (60 k-points, spin-polarised) on 4 vCPUs (Intel Xeon).", "r²SCAN relaxation (7 atoms, 60 k-points, 6 steps): 21 s on 4 vCPUs (Intel Xeon).", "r²SCAN single point with band energies, 2 runs (7 atoms, 60 k-points): 5 s (bands at 21 k-points) and 11 s (bands at 138 k-points) on 4 vCPUs (Intel Xeon).", "Together these used 4.7 vCPU-minutes."]}}